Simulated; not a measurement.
{"film": "amorphous La₂Hf₂O₇", "guest": "Sb", "charge": "+3", "method": "Plane-wave PAW DFT in our DFT code, at Γ, in fixed periodic cells with one added atom of the guest. Many starts were proposed by a learned potential, and r²SCAN found every structure here, with a cutoff of 330 eV, coarse grids and a held total spin. Energies are single points at those structures, with a free spin and the program's search for lower electronic states, in r²SCAN, r²SCAN+rVV10 and PBEsol at 570 eV, and in HSE06 and DD-PBE0 at 510 eV. (The cutoffs are smooth, and the program's warnings quote their upper ends, 10% higher.) Another method may prefer another site, spin or path than r²SCAN's. DD-PBE0 is PBE0 with 1/ε∞ of exact exchange, here 0.24. A full shell with a wide gap was tested for a magnetic state only in r²SCAN. There is no spin–orbit coupling, and no thermal or zero-point term. A cell's highest filled and lowest empty Kohn–Sham levels are given where they lie at the guest, shifted for its images, which can put them outside the gap.", "cells": "The film is modelled by 6 periodic cells, with no surface, which were chosen from 8 for a low energy and a wide gap. First the learned potential PET-MAD-S 1.6 quenched them from the melt at a median rate of about 80 K/ps, with springs to keep hot anions from pairing. r²SCAN, in an earlier build of our DFT code, then aged each by keeping whichever of over 100 local disturbances lowered it, and r²SCAN+rVV10 relaxed it to zero stress. This record uses 2 of them.", "check_against_measurements": "This film and charge haven't been checked. In the method's main check, which it missed, singly charged ions' barriers in SiO₂ and As₂Se₃ were about a quarter too low. Six looser comparisons were from 56% too low to 31% too high, and four disputed or doubtful measurements were missed by factors of 2 to 9.", "known_errors": "Cells' barriers scatter by a median 21% of their mean. A missed chain leaves a barrier too high, and a missed site too low. Searched twice as hard from another seed, 11 barriers under 2.8 eV moved by a mean of 7% (37% at worst). Higher ones are usually too high: 11 moved by a mean of 12% (39% at worst), mostly downwards. The RPA, at r²SCAN's structures, differed from 113 full shells' barriers by a mean of 4%, and VASP's r²SCAN from 14 barriers by 1%. In cells four times as large, 9 barriers at charge +1 moved by a mean of 1.4%, and 3 other saddles weren't found again. Real films have rarer and deeper traps, and other defects, than a few small cells do.", "film_alone": {"atoms_in_a_cell": {"Hf": 20, "La": 20, "O": 70}, "density_g_per_cm3": 7.73, "r²SCAN_permittivity_at_Γ_as_a_median_of_three_cells": {"static": 21.91, "optical": 4.13}, "gap_at_Γ_eV": {"r²SCAN": 4.1, "r²SCAN+rVV10": 4.03, "PBEsol": 3.6, "HSE06": 5.19, "DD-PBE0": 5.84}}, "definitions": "A cell's barrier is the highest top on the lowest chain of hops found that takes the guest from its lowest site to a site at least 10 Å away, and counts from the lowest site. The search, in r²SCAN, pulled the guest from the low sites in many directions, ran elastic bands between some of them, converged the saddles that mattered, and relaxed to both sides of each. The other methods were run only at the first site and r²SCAN's one or two highest tops, so they can miss their own highest. It's that atom's own barrier, with no field and no other defect. The charge is the whole cell's, and the barrier has no correction for its images. The film's strain energy is that of its atoms as they stand, with the guest taken away, over the untouched film. Its lasting change compares the last site with the first, each emptied and relaxed. Two of the film's atoms count as bonded up to 0.33 Å over their covalent radii's sum, unless both are Si, Ge, B or P and they share two or more N, O or C neighbours. A bond is listed as broken or made only if their distance also changes by over 0.5 Å, and a metal's contacts with metals, Si or Ge aren't listed.", "this_charge's_mean_energy_over_the_stablest_at_mid-gap_eV": {"r²SCAN": 0.0, "HSE06": 0.0}, "mean_barrier_eV": {"r²SCAN": 3.23, "r²SCAN+rVV10": 3.24, "PBEsol": 2.87, "HSE06": 3.25, "DD-PBE0": 3.26}, "methods_spread_percent_of_r²SCAN's": 12, "methods_agree_on_the_cells'_order": true, "rates": {"about": "log₁₀ of the rate a second of such a move, from each method's mean barrier, with an assumed prefactor of 10¹³ a second, no field, and the film and the charge unchanged. An error of 0.2 eV is 1.5 powers of ten at 400 °C.", "100 °C": {"r²SCAN": -30.6, "r²SCAN+rVV10": -30.8, "PBEsol": -25.8, "HSE06": -30.9, "DD-PBE0": -31.0, "r²SCAN's_slowest_and_fastest_cells": [-35.4, -25.9]}, "400 °C": {"r²SCAN": -11.2, "r²SCAN+rVV10": -11.3, "PBEsol": -8.5, "HSE06": -11.3, "DD-PBE0": -11.4, "r²SCAN's_slowest_and_fastest_cells": [-13.8, -8.6]}}, "by_cell": {"cell 1": {"search": "5 paths that a learned potential proposed, 284 pulls and 15 bands met 204 sites and 54 converged saddles, in 17,891 force calls, of which the last 2,418 gained little or nothing.", "barrier_eV": {"r²SCAN": 2.88, "r²SCAN+rVV10": 2.89, "PBEsol": 2.55, "HSE06": 2.87, "DD-PBE0": 2.88}, "r²SCAN": {"lowest_site": {"film's_bonds_changed": {"broken": {"Hf–O": 1, "La–O": 10}, "made": {"Hf–O": 1, "La–O": 6}}, "neighbours_Å": "O 1.98, O 2.02, O 2.13, O 2.27, La 3.44", "guest's_Bader_charge_e": 1.89, "cell's_moment_μB": 0, "film's_strain_energy_eV": 5.81, "atoms_within_3.6_Å_of_the_guest_xyz": "O 0.61 1.68 -0.83; O -1.45 1.00 0.99; O -1.59 0.04 -1.41; O 1.16 0.47 1.89; O -1.89 -1.94 0.74; O 2.91 0.02 -0.40; Hf -2.99 -0.40 -0.02; La 0.91 2.86 1.49; Hf 2.98 -0.42 1.59; La 0.75 -3.16 -1.12; Hf 2.65 1.73 -1.52; La -0.78 1.44 -3.18"}, "highest_top": {"distance_from_the_lowest_site_Å": 2.9, "film's_bonds_changed_since_then": {"broken": {"Hf–O": 2, "La–O": 8}, "made": {"Hf–O": 1, "La–O": 11}}, "neighbours_Å": "O 1.94, O 2.16, O 2.17, O 2.41", "guest's_Bader_charge_e": 1.82, "cell's_moment_μB": 0, "lowest_empty_level": {"over_the_film's_valence_edge_eV": 3.19, "share_on_the_guest": 0.33}, "film's_strain_energy_eV": 6.82, "atoms_within_3.6_Å_of_the_guest_xyz": "O 1.19 0.34 -1.49; O -1.91 0.32 -0.95; O 0.56 2.08 0.29; O 0.88 -2.14 -0.67; O 0.22 -1.87 2.13; O 2.79 -0.16 0.52; Hf 2.53 1.66 -0.28; La -0.52 0.26 -3.17; La -2.87 -0.04 1.54; La 1.96 -0.65 2.75; O -1.45 -1.78 -2.65; Hf 2.88 -1.88 -0.72; O -1.96 2.00 2.24"}, "hops": [{"top_eV": 2.47, "neighbours_at_the_top_Å": "O 1.96, O 2.04, O 2.14, O 2.46, O 2.59", "next_site_eV": 1.62, "neighbours_there_Å": "O 1.92, O 2.03, O 2.11, O 2.18, La 3.18", "guest_moves_Å": 1.9, "film's_largest_move_Å": 2.8, "lesser_sites_passed": 3}, {"top_eV": 2.88, "neighbours_at_the_top_Å": "O 1.94, O 2.16, O 2.17, O 2.41", "next_site_eV": 1.06, "neighbours_there_Å": "O 1.96, O 1.97, O 1.97", "guest_moves_Å": 2.8, "film's_largest_move_Å": 2.2, "lesser_sites_passed": 4}, {"top_eV": 2.56, "neighbours_at_the_top_Å": "O 1.98, O 1.98, O 2.00", "next_site_eV": 1.5, "neighbours_there_Å": "O 1.98, O 2.08, O 2.10, O 2.12, O 2.57, La 3.01", "guest_moves_Å": 2.9, "film's_largest_move_Å": 1.6, "lesser_sites_passed": 1}, {"top_eV": 2.44, "neighbours_at_the_top_Å": "O 1.97, O 2.08, O 2.09, O 2.55", "next_site_eV": 1.1, "neighbours_there_Å": "O 1.96, O 1.98, O 1.99", "guest_moves_Å": 2.1, "film's_largest_move_Å": 0.7, "lesser_sites_passed": 1}, {"top_eV": 2.78, "neighbours_at_the_top_Å": "O 1.92, O 1.95, O 2.24, La 3.08, La 3.12", "next_site_eV": 1.67, "neighbours_there_Å": "O 1.93, O 1.99, O 2.02, O 2.52, La 3.07", "guest_moves_Å": 1.9, "film's_largest_move_Å": 1.5, "lesser_sites_passed": 4}, {"top_eV": 2.8, "neighbours_at_the_top_Å": "O 1.90, O 1.96, O 1.97, La 3.26", "next_site_eV": 1.23, "neighbours_there_Å": "O 1.94, O 2.01, O 2.05, O 2.30", "guest_moves_Å": 2.3, "film's_largest_move_Å": 2.9}], "film's_bonds_changed_at_the_end": {"broken": {"Hf–O": 2, "La–O": 3}, "made": {"Hf–O": 1, "La–O": 7}}, "lasting_change_in_the_film_eV": 1.04}}, "cell 2": {"search": "6 paths that a learned potential proposed, 498 pulls and 21 bands met 287 sites and 69 converged saddles, in 27,722 force calls, of which the last 2,622 gained little or nothing.", "barrier_eV": {"r²SCAN": 3.58, "r²SCAN+rVV10": 3.59, "PBEsol": 3.2, "HSE06": 3.63, "DD-PBE0": 3.64}, "r²SCAN": {"lowest_site": {"film's_bonds_changed": {"broken": {"La–O": 7}, "made": {"La–O": 6}}, "neighbours_Å": "O 1.93, O 1.98, O 2.13, O 2.37, La 3.13", "guest's_Bader_charge_e": 1.88, "cell's_moment_μB": 0, "highest_filled_level": {"over_the_film's_valence_edge_eV": -0.34, "share_on_the_guest": 0.25}, "film's_strain_energy_eV": 6.13, "atoms_within_3.6_Å_of_the_guest_xyz": "O 0.46 -1.73 -0.71; O 0.73 0.80 -1.66; O -1.84 0.66 -0.85; O 2.02 0.81 0.94; O -1.60 -2.29 1.41; La -2.27 -0.18 2.15; O -1.40 2.15 1.81; Hf -1.15 1.13 -2.81; O -1.20 -0.91 -3.08; La 3.15 1.14 -1.19"}, "highest_top": {"distance_from_the_lowest_site_Å": 6.9, "film's_bonds_changed_since_then": {"broken": {"Hf–O": 1, "La–O": 8}, "made": {"La–O": 6}}, "neighbours_Å": "O 1.93, O 2.03, O 2.36, O 2.50, La 3.14", "guest's_Bader_charge_e": 1.79, "cell's_moment_μB": 0, "lowest_empty_level": {"over_the_film's_valence_edge_eV": 2.67, "share_on_the_guest": 0.37}, "film's_strain_energy_eV": 6.43, "atoms_within_3.6_Å_of_the_guest_xyz": "O 0.85 -0.20 -1.72; O 0.65 -1.84 0.57; O -0.41 2.16 -0.84; O 2.48 0.08 0.33; O -1.92 -1.01 -1.55; O -2.07 -1.55 1.33; Hf 2.24 -1.86 -0.84; O 0.59 2.39 1.84; La -1.71 1.99 1.71; Hf -0.41 -1.69 2.62; La 2.04 2.18 -1.09; O -0.49 0.32 3.18; La -1.44 0.88 -2.82; La -1.11 -3.14 -0.65; O -2.97 1.58 -0.92"}, "hops": [{"top_eV": 2.88, "neighbours_at_the_top_Å": "O 1.91, O 2.00, O 2.47, La 3.03", "next_site_eV": 0.76, "neighbours_there_Å": "O 1.96, O 1.99, O 2.13, O 2.18, La 3.09", "guest_moves_Å": 3.5, "film's_largest_move_Å": 2.6, "lesser_sites_passed": 9}, {"top_eV": 3.13, "top_is": "the highest point of a pull or a band, as no saddle converged", "neighbours_at_the_top_Å": "O 1.98, O 2.03, O 2.04, O 2.25, La 3.26", "next_site_eV": 1.82, "neighbours_there_Å": "O 1.93, O 1.97, O 1.97, La 3.05", "guest_moves_Å": 2.1, "film's_largest_move_Å": 1.8}, {"top_eV": 3.57, "neighbours_at_the_top_Å": "O 1.97, O 1.99, O 2.08, La 3.01", "next_site_eV": 2.15, "neighbours_there_Å": "O 1.98, O 1.99, O 2.06, O 2.45, La 3.16", "guest_moves_Å": 2.3, "film's_largest_move_Å": 1.6}, {"top_eV": 3.58, "neighbours_at_the_top_Å": "O 1.93, O 2.03, O 2.36, O 2.50, La 3.14", "next_site_eV": 2.59, "neighbours_there_Å": "O 1.94, O 1.98, O 2.17, O 2.21", "guest_moves_Å": 2.1, "film's_largest_move_Å": 1.5, "lesser_sites_passed": 1}, {"top_eV": 3.53, "neighbours_at_the_top_Å": "O 1.94, O 2.00, O 2.13, Hf 3.24", "next_site_eV": 1.56, "neighbours_there_Å": "O 2.04, O 2.06, O 2.12, O 2.15, O 2.34, La 3.25, La 3.28", "guest_moves_Å": 3.5, "film's_largest_move_Å": 1.0, "lesser_sites_passed": 2}, {"top_eV": 3.2, "neighbours_at_the_top_Å": "O 1.92, O 1.97, O 2.18, O 2.41, La 3.08", "next_site_eV": 3.07, "neighbours_there_Å": "O 1.91, O 2.03, O 2.13, O 2.29, O 2.41, La 3.03", "guest_moves_Å": 2.1, "film's_largest_move_Å": 0.6}], "film's_bonds_changed_at_the_end": {"broken": {"La–O": 13}, "made": {"La–O": 8}}, "lasting_change_in_the_film_eV": -0.98}}}, "doubts": ["Some of these results are doubtful; see the notes after them."], "notes_on_the_results": {"doubts": ["In cell 1 the guest leaves the film damaged, so a lower way probably exists, which may be a collective one."]}, "run_times": ["further relaxations at one charge, in r²SCAN at the searches' cutoff, in our DFT code, 2 runs (111 atoms): 98 to 112 s each on one H100.", "a stretch of the search for hops, in r²SCAN at the searches' cutoff, in our DFT code, 6 runs (111 atoms): 486 to 1,784 s each on one H100.", "searches for saddles and their ends with a learned potential, and not DFT, 4 runs (111 atoms): 295 to 632 s each on one shared H100.", "saddles from proposed paths, in r²SCAN at the searches' cutoff, in our DFT code, 2 runs (111 atoms): 158 to 232 s each on one H100.", "single points in r²SCAN, with the search for lower states, in our DFT code, 8 runs (110 to 111 atoms): 270 to 1,302 s each on 8 vCPUs (AMD EPYC 9755).", "single points in r²SCAN, then r²SCAN+rVV10, then PBEsol, with the search for lower states, in our DFT code, 6 runs (111 atoms): 227 to 359 s each on 8 vCPUs (AMD EPYC 9755).", "single points in HSE06, then DD-PBE0, with the search for lower states, in our DFT code, 6 runs (111 atoms): 19 to 22 s each on one H100.", "relaxations of the film with the guest taken out, in r²SCAN at the searches' cutoff, in our DFT code, 2 runs (110 atoms): 635 to 1,028 s each on 4 vCPUs (AMD EPYC 9755).", "bands that could complete a lower chain, in r²SCAN at the searches' cutoff, in our DFT code (111 atoms): 45 s on one H100."]}